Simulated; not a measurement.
{"formula": "SmCu3Fe4O12", "space_group": "Im-3", "property": "band gap and magnetic moments under pressure", "method": {"name": "r²SCAN+U (U = 2.5 eV on Fe), from cells of slightly less and more volume with the shape and atoms relaxed, at 0 K", "program": "our DFT code", "known_error": "In our tests of r²SCAN on nine mostly stiff crystals without moments, the gap's dE/d ln V was on average 1.0 eV from the measured one and its dE/dP 7 meV per GPa, though a soft crystal's error per GPa can be many times that, and those tests say nothing of a magnet's slopes; none of those tests used our PAW files with 4f in the core."}, "notes": ["With 4f held in the core, the band edges are those of the other electrons, and the real crystal may have a 4f level between them.", "The remaining notes are on the crystal's structure and ground state.", "The measured crystal that matches it was made under high pressure, and may be only metastable at normal pressure.", "Sm is calculated as trivalent, with its 4f electrons held in the core, so their moment and levels are left out. Its PAW file is pslibrary's, regenerated with an added f projector that was set by agreement with VASP.", "r²SCAN binds monovalent Cu in oxides too weakly against divalent Cu and the metal, by about 0.1 eV for each Cu atom in our test against measurement. So it makes Cu₂O unstable against CuO and Cu, though the real one is stable. Sm's empty 4f level may really lie below the conduction band, and narrow the gap.", "In our tests on oxides, the gap in r²SCAN with a U missed measured ones by 0.5 eV on average, and was about as often too wide as too narrow.", "r²SCAN+U can choose the wrong magnetic order, or give one to a crystal that really has none."], "structure": {"cell": {"a": 7.385}, "sites": [["Sm", "2a", 0, 0, 0], ["Cu", "6b", 0, 0.5, 0.5], ["Fe", "8c", 0.25, 0.25, 0.25], ["O", "24g", 0, 0.1656, 0.31]], "relaxed_in": "r²SCAN+U (U = 2.5 eV on Fe)", "starting_structure": "a measured one from the Crystallography Open Database"}, "values": {"gap_slope_with_pressure_meV_per_GPa": -6.3, "gap_slope_with_log_volume_eV": 1.32, "least_direct_gap_slope_with_log_volume_eV": 1.56, "log_moment_slope_with_log_volume": 0.13, "hydrostatic_bulk_modulus_GPa": 210}, "ground_state": {"method": "r²SCAN+U", "program": "our DFT code", "energy_above_hull_meV_per_atom": 6, "band_gap_eV": 1.0, "magnetic_order_without_4f_moments": "antiferromagnetic"}, "notes_on_the_results": {"notes": ["With 2% less and more volume (steps of 0.02 in ln V), and the shape and atoms relaxed, in the same magnetic order, the pressure changes by +4.39 and −4.03 GPa, which is a bulk modulus of 210 GPa.", "The r²SCAN+U gap changes by −29 meV when squeezed and by +24 meV when stretched, so dE/d ln V is 1.32 eV and dE/dP is −6.3 meV per GPa.", "The least direct gap changes by −34 meV when squeezed and by +29 meV when stretched, so its dE/d ln V is 1.56 eV and its dE/dP is −7.4 meV per GPa.", "The integral of the spin density's size, which is 0.88 μB per atom, changes by −0.28% when squeezed and by +0.25% when stretched, so d ln m/d ln V is 0.13."]}, "run_times": {"this_property": ["Our DFT code, r²SCAN+U relaxation in a fixed cell, 3 runs (40 atoms, 5×5×5 k-mesh, spin-polarised): from 22 s (1 step) to 46 s (3 steps) on 16 vCPUs (AMD EPYC), summing to 1.8 min.", "Our DFT code, r²SCAN+U single point with band energies, 3 runs (40 atoms, 5×5×5 k-mesh, bands at 21 k-points, spin-polarised): 21 to 25 s each on 16 vCPUs (AMD EPYC), summing to 67 s.", "Together these used 46 vCPU-minutes."]}}